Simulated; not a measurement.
{"material": "P6₃/mmc Nd(0001) on Pm-3m VIr₃(111)", "family": "joints between two conductors", "design": {"substrate": "VIr3", "film": "Nd", "fit": 1}, "method": "One abrupt interface between two stoichiometric slabs in vacuum, at 0 K, with the film strained to the substrate. Indices are on the axes of each space group's standard setting. Each crystal was relaxed beforehand in r²SCAN+rVV10 in VASP. The learned potential PET-MAD ranked its faces and endings, and with D3 chose the arrangement, and but for magnetic metals and some other magnets set the film's thinning and inner displacements and each slab's far face, which DFT holds as they are. r²SCAN+rVV10 in our DFT code (PAW, 480 eV, dipole correction) relaxed up to 6 Å on each side of the interface, and the same atoms of each slab alone, for up to three pairs of endings. The values are those of the pair with the highest work of separation less the cost of its two cuts, which is the potential's less what the bare slabs gain in DFT.", "check_against_measurements": {"summary": "The works were compared with published values for 30 pairs. The 6 pairs of solid elements, whose values rest on estimated surface energies, were 0.27 J/m² off (root mean square), but the 24 of a metal on a carbide, nitride or boride, mostly measured as liquid drops and then raised by 28% (the median by which the solid metals' calculated surface energies exceed their liquids' measured surface tensions), were 1.3 J/m² too high on average, and their differences hardly beat predicting none (1.15 against 1.26 J/m²). The work functions of 41 faces, nearly all of elements, were 0.31 eV off, and 0.11 eV too low on average. Works between other compounds, and the distance, are unchecked. About a fifth of the library was added after this comparison: most of its magnets, ordered alloys and semimetals, every crystal of over 24 atoms, and those with Pr, Nd or a noble gas.", "properties": {"work of separation": {"bar": "missed, with an error in a change of 1.18 J/m², against a bar of 0.45 and 1.44 for predicting no change", "least_change_taken_as_resolved": "1.45 J/m²"}, "contact potential": {"bar": "missed, with an error in a change of 0.41 eV, against a bar of 0.30 and 0.82 for predicting no change", "least_change_taken_as_resolved": "0.45 eV"}}}, "warnings": ["The 4f electrons of Nd are held in the core, as for a trivalent atom, by pslibrary's PAW files with an added f projector that was set by agreement with VASP.", "Nothing tests how far the two crystals would react in time, or whether this interface could be grown. Other faces, endings or oxygen contents can give very different values."], "caution": "Some of these results are doubtful; see the notes after them.", "substrate": {"formula": "VIr3", "space_group": "Pm-3m", "lattice_lengths_A": [3.8, 3.8, 3.8], "face": "(111)", "cells_in_the_ending": 1, "outer_planes_before_relaxing": "VIr₃, VIr₃ at 2.2 Å", "on_the_relaxed_bare_face": "each element's outermost atom lies at a depth of 0.0 Å for Ir and 0.1 Å for V", "bare_work_function_eV": 5.48}, "film": {"formula": "Nd", "space_group": "P6_3/mmc", "lattice_lengths_A": [3.691, 3.691, 11.843], "face": "(0001)", "cells_in_the_ending": 1, "outer_planes_before_relaxing": "Nd, Nd at 3.0 Å", "note": "The lattice lengths are the unstrained crystal's, and the bare levels the strained film's.", "bare_work_function_eV": 3.29}, "fit": "7 cells of Nd(0001) on 3 of VIr₃(111), with [1-540] along [1-21], in 75.0 Å² and 100 atoms; the film is strained by −4.7% and −4.7% in the plane and +7.1% along its normal", "values": {"work_of_separation_J_per_m2": 3.88, "shortest_distance_across_A": 2.77, "contact_potential_eV": -2.19}, "standard_errors": {}, "definitions": {"work_of_separation_J_per_m2": "The energy to part the interface into two relaxed slabs, with the film still strained.", "shortest_distance_across_A": "The shortest distance between an atom of the substrate and one of the film.", "contact_potential_eV": "The film's work function less the substrate's, on the bare faces that join."}, "search": ["the learned potential PET-MAD, with D3's dispersion, relaxed 32 placings, and has a work of separation of 3.81 J/m² for this one", "VIr₃ ends, before relaxing and in one cell of its face, in VIr₃, VIr₃ at 2.2 Å", "Nd ends, before relaxing and in one cell of its face, in Nd, Nd at 3.0 Å", "the potential has no spin, and was given La in place of Nd"], "other_endings": [], "bonding": "shortest distance across 2.77 Å (Nd–V, the film's atom first); contacts within 1.17 times their covalent radii and 0.7 Å of both atoms' shortest: Nd–V 9.3 per nm² at 2.77–3.39 Å, Nd–Ir 16.0 per nm² at 2.79–3.06 Å", "structure": {"cell_A": [[0.0, 9.307, 0.0], [-8.06, -4.654, 0.0], [0.0, 0.0, 35.84]], "symbols": "V Ir Ir Ir V Ir Ir Ir V Ir Ir Ir V Ir Ir Ir V Ir Ir Ir V Ir Ir Ir V Ir Ir Ir V Ir Ir Ir V Ir Ir Ir V Ir Ir Ir V Ir Ir Ir V Ir Ir Ir V Ir Ir Ir V Ir Ir Ir V Ir Ir Ir V Ir Ir Ir V Ir Ir Ir V Ir Ir Ir Nd Nd Nd Nd Nd Nd Nd Nd Nd Nd Nd Nd Nd Nd Nd Nd Nd Nd Nd Nd Nd Nd Nd Nd Nd Nd Nd Nd", "substrate_atoms": 72, "positions_from_the_learned_potential_A": [[-2.69, 1.55, 6.63], [-6.69, 3.86, 6.57], [-5.37, 1.59, 6.57], [-4.06, 3.86, 6.57], [-5.38, 3.1, 8.61], [-1.34, 0.77, 8.7], [-2.69, 3.11, 8.71], [-4.04, 0.77, 8.71], [-5.37, -0.0, 10.95], [-4.03, 2.32, 10.9], [-2.69, 0.0, 10.9], [-6.72, 2.33, 10.9], [-2.69, 1.55, 13.0], [-6.72, 3.87, 13.09], [-5.37, 1.55, 13.11], [-4.03, 3.88, 13.11], [-5.35, 3.1, 15.42], [-1.37, 0.78, 15.23], [-2.69, 3.1, 15.29], [-4.03, 0.78, 15.31], [-5.39, -0.0, 17.3], [-4.01, 2.35, 17.56], [-2.63, -0.03, 17.51], [-6.69, 2.36, 17.53], [-5.37, 6.2, 6.63], [-1.31, 3.86, 6.57], [-8.06, -3.07, 6.57], [-6.74, -0.79, 6.57], [-0.0, 3.1, 8.61], [-4.03, 5.43, 8.7], [-5.37, -1.55, 8.71], [-6.72, -3.88, 8.71], [-8.06, 4.65, 10.95], [-6.72, -2.33, 10.9], [-5.37, 4.66, 10.9], [-1.35, 2.33, 10.9], [-5.37, 6.2, 13.0], [-1.34, 3.88, 13.11], [-8.06, -3.1, 13.08], [-6.72, -0.77, 13.11], [-0.0, 3.12, 15.37], [-4.03, 5.44, 15.31], [-5.37, -1.56, 15.28], [-6.69, 5.43, 15.23], [-0.0, 9.28, 17.17], [-6.77, -2.34, 17.44], [-5.4, 4.68, 17.51], [-1.32, 2.29, 17.46], [-8.06, 1.55, 6.63], [-4.0, -0.79, 6.57], [-2.68, 6.24, 6.57], [-1.37, 8.51, 6.57], [-2.69, -1.55, 8.61], [-6.71, 0.77, 8.7], [-0.0, 7.76, 8.71], [-1.35, 5.43, 8.71], [-2.68, 4.65, 10.95], [-1.34, 6.98, 10.9], [-8.06, 0.0, 10.9], [-4.03, -2.33, 10.9], [-0.0, 6.2, 13.0], [-4.03, -0.77, 13.11], [-2.69, 6.21, 13.11], [-1.34, 8.53, 13.09], [-2.68, 7.74, 15.42], [-6.72, 0.78, 15.3], [-8.06, 3.07, 15.25], [-1.34, 5.43, 15.3], [-2.71, 4.65, 17.32], [-1.33, 6.97, 17.55], [-0.0, 4.62, 17.54], [-4.05, -2.29, 17.56], [-7.99, -4.35, 29.27], [-1.46, 1.64, 26.2], [-1.42, -0.21, 23.03], [-1.49, 3.2, 20.05], [-2.23, 6.95, 29.27], [-3.76, -1.02, 26.2], [-3.85, 6.46, 23.06], [-3.7, 0.51, 20.04], [-6.84, 1.63, 29.27], [-0.3, 7.63, 26.2], [-0.35, 5.78, 22.99], [-0.17, -0.08, 19.86], [-4.54, 4.29, 29.27], [-6.06, 5.63, 26.2], [-6.11, 3.73, 23.0], [-6.03, -2.12, 20.04], [-1.08, 3.62, 29.27], [-2.61, 4.97, 26.2], [-2.63, 3.13, 23.0], [-2.61, 6.66, 20.11], [-5.69, -1.69, 29.27], [-7.21, -0.35, 26.2], [-7.31, -2.19, 23.01], [-7.32, 1.24, 20.03], [-3.38, 0.96, 29.27], [-4.91, 2.31, 26.2], [-4.88, 0.38, 22.97], [-4.89, 3.77, 20.1]], "relaxed_positions_A": [[-2.69, 1.55, 6.63], [-6.69, 3.86, 6.57], [-5.37, 1.59, 6.57], [-4.06, 3.86, 6.57], [-5.38, 3.1, 8.61], [-1.34, 0.77, 8.7], [-2.69, 3.11, 8.71], [-4.04, 0.77, 8.71], [-5.37, -0.0, 10.95], [-4.03, 2.32, 10.9], [-2.69, 0.0, 10.9], [-6.72, 2.33, 10.9], [-2.69, 1.56, 13.02], [-6.71, 3.88, 13.08], [-5.38, 1.55, 13.11], [-4.03, 3.88, 13.11], [-5.35, 3.11, 15.41], [-1.36, 0.79, 15.23], [-2.7, 3.11, 15.31], [-4.04, 0.77, 15.31], [-5.38, 0.01, 17.35], [-4.05, 2.33, 17.55], [-2.63, -0.04, 17.46], [-6.71, 2.4, 17.45], [-5.37, 6.2, 6.63], [-1.31, 3.86, 6.57], [-8.06, -3.07, 6.57], [-6.74, -0.79, 6.57], [-0.0, 3.1, 8.61], [-4.03, 5.43, 8.7], [-5.37, -1.55, 8.71], [-6.72, -3.88, 8.71], [-8.06, 4.65, 10.95], [-6.72, -2.33, 10.9], [-5.37, 4.66, 10.9], [-1.35, 2.33, 10.9], [-5.37, 6.21, 13.02], [-1.34, 3.88, 13.11], [-8.06, -3.1, 13.08], [-6.72, -0.78, 13.11], [-0.02, 3.12, 15.43], [-4.03, 5.44, 15.31], [-5.38, -1.54, 15.31], [-6.71, 5.44, 15.23], [-0.01, 9.31, 17.21], [-6.79, -2.36, 17.47], [-5.41, 4.68, 17.47], [-1.36, 2.29, 17.48], [-8.06, 1.55, 6.63], [-4.0, -0.79, 6.57], [-2.68, 6.24, 6.57], [-1.37, 8.51, 6.57], [-2.69, -1.55, 8.61], [-6.71, 0.77, 8.7], [0.0, 7.76, 8.71], [-1.35, 5.43, 8.71], [-2.68, 4.65, 10.95], [-1.34, 6.98, 10.9], [-8.06, 0.0, 10.9], [-4.03, -2.33, 10.9], [-0.0, 6.2, 13.02], [-4.03, -0.77, 13.11], [-2.68, 6.21, 13.11], [-1.35, 8.53, 13.08], [-2.7, 7.74, 15.42], [-6.71, 0.78, 15.3], [-8.07, 3.09, 15.23], [-1.35, 5.42, 15.31], [-2.69, 4.66, 17.39], [-1.3, 7.0, 17.47], [0.0, 4.65, 17.56], [-4.02, -2.32, 17.56], [-8.03, -4.32, 29.24], [-1.49, 1.68, 26.17], [-1.84, -0.41, 23.15], [-1.09, 3.43, 20.08], [-2.27, 6.98, 29.24], [-3.79, -0.98, 26.17], [-4.16, 6.26, 23.18], [-3.43, 0.73, 20.04], [-6.87, 1.67, 29.24], [-0.34, 7.66, 26.17], [-0.7, 5.58, 23.16], [0.01, 0.05, 19.98], [-4.57, 4.33, 29.24], [-6.1, 5.67, 26.17], [-6.46, 3.59, 23.13], [-5.71, -1.99, 20.02], [-1.12, 3.66, 29.24], [-2.64, 5.0, 26.17], [-3.0, 2.9, 23.16], [-2.33, 6.66, 20.07], [-5.72, -1.66, 29.24], [-7.25, -0.31, 26.17], [-7.6, -2.43, 23.15], [-6.91, 1.37, 20.04], [-3.42, 1.0, 29.24], [-4.95, 2.35, 26.17], [-5.31, 0.25, 23.16], [-4.53, 3.99, 20.08]], "largest_force_eV_per_A": 0.075}, "notes_on_the_results": {"warnings": ["The joined cell has rearranged, moving an atom of Nd in Nd by 1.8 Å, and another search could end elsewhere.", "Alone, the slab of Nd has rearranged, moving an atom of Nd by 1.8 Å, much as in the joined cell. Its bare levels are that slab's, and the work is measured against it."]}, "run_times": ["structure search with the learned potential PET-MAD and D3 (100 atoms): 156 s on 16 vCPUs (Intel Xeon).", "r²SCAN+rVV10 relaxation of a slab in our DFT code, 2 runs (72 to 100 atoms): 74 to 1,210 s each on 16 vCPUs (Intel Xeon).", "r²SCAN+rVV10 single point of a slab in our DFT code, 3 runs (28 to 100 atoms): 52 to 570 s each on 16 vCPUs (Intel Xeon).", "r²SCAN+rVV10 relaxation of a slab in our DFT code (28 atoms): 207 s on 16 vCPUs (Intel Xeon)."]}